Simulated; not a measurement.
{"material": "amorphous SiO₂/largely crystalline HfO₂ with an oxide layer of 75% Gd and 25% Th", "family": "dipole layers between amorphous silica and largely crystalline hafnia", "design": {"dopant": "Gd", "codopant": "Th", "share": 25}, "added_cations_1e14_per_cm2": {"Gd": 5.44, "Th": 1.81}, "method": "Learned potentials made this structure. NEP89 quenched the two films, and PET-MAD relaxed them, and then, with every mass set to 25 u, melted the middle of the stack at 5000 K, held it at 3200 K for 4.5 ps, cooled it to 1400 K in 9 ps and then to 100 K, and relaxed it. r²SCAN in VASP at 420 eV (PAW, Γ point, dipole correction) then relaxed it for up to 12 steps, towards 0.12 eV/Å. Atoms tagged 0 stayed where the potentials put them, and those tagged 2 moved as one body. A threshold shift is the vacuum step of a blank, which is the same stack with a layer of HfO₂, less this stack's. The learned potential is poor for open 4f shells, so it melted Y in place of Gd, and only the DFT relaxation tells the two apart. There Gd is trivalent, with its 4f electrons held in the core, so their levels are left out of the gap. Our DFT code has no PAW file of Eu, Gd or Yb with 4f in the core, so VASP calculated these cells. The undoped ones are our DFT code's.", "check_against_measurements": "This method missed its check: for six elements, differences between mean shifts were 0.32 V off, where 0.25 was allowed and predicting no change gives 0.44. That supports a large change's direction, and not its size. The other quantities are unchecked. Measured with Gd alone, in other stacks: about −0.35 V from a cap of unknown dose, though +0.11 V without the gate's silicon overlayer (Caraveo-Frescas et al., Applied Physics Letters, 2012). No measured shift was compared for Th.", "limits": "There is no silicon channel, gate metal or fixed charge, and the layer was put at the interface by hand. The potentials have no explicit long-range electrostatics. PET-MAD's energies favour large dipoles more than r²SCAN's do, so it probably exaggerates differences between layers. The slab's free faces can set its gap. The melt's height is fixed by an assumed volume for each oxide, which the added thickness mostly repeats.", "note": "This is one small glass. Its step scatters from glass to glass by 0.6 to 1.2 V, depending on the layer, so only the mean of many is a prediction. A state's shares are of its weight inside VASP's PAW spheres, and another division would give other shares.", "zero_of_the_shifts": "The blank only adds HfO₂ to HfO₂, which should shift nothing, yet its vacuum step lies 0.26 ± 0.05 V from that of the stack with no layer, for an unknown cause. So the zero of these shifts is unsure by about that much, and those from the blank were mostly more negative than the measured ones.", "threshold_shift_of_all_cells_V": {"mean": -0.355, "standard_error": 0.073, "cells": 128, "mean_from_the_stack_with_no_layer": -0.09}, "r2SCAN": {"vacuum_step_hafnia_less_silica_eV": -0.658, "slab_gap_eV": 4.256, "highest_filled_state_shares": {"O": 0.9, "Si": 0.0, "Hf": 0.02, "Gd": 0.07, "Th": 0.01}, "lowest_empty_state_shares": {"O": 0.48, "Si": 0.34, "Hf": 0.03, "Gd": 0.09, "Th": 0.06}, "threshold_shift_V": -1.203, "largest_force_left_eV_per_angstrom": 0.159, "dopants": {"Gd": {"effective_coordination_number": 5.37, "oxygen_bond_angstrom": 2.318, "share_of_its_oxygens_on_Si": 0.3, "share_of_its_oxygens_on_Hf": 0.57}, "Th": {"effective_coordination_number": 4.86, "oxygen_bond_angstrom": 2.307, "share_of_its_oxygens_on_Si": 0.45, "share_of_its_oxygens_on_Hf": 0.27}}, "Si_O_Si_bridges": 44, "oxygens_on_one_Si": 8, "O_O_bonds": 0}, "structure_from_the_learned_potentials": {"cell_angstrom": [10.5, 10.5, 29.0], "elements": "O O O O Si O Si O O O O O Si O O Si Si Si O Si Si O O O Si O Si O O Si O O O Si O O O O O Si Si O O Si O O O O O Si Si O O O O O O Si Si O Si O O O Si Si O O Si O O Si O Hf Hf O O O O O O O O O O O O Hf O O Hf Hf O O O Hf Hf O O Hf O Hf Hf O Hf Hf Hf Hf O O Hf O Hf O O O O O O O O O O Hf O O O O Hf Hf Hf Hf O O O O Hf O Hf O O Hf O O O O Gd Th Th O Gd O Gd O O Gd O O O Gd O Gd O O O", "tags": "010011110010000101000110111100010010000011101100100010111111000110101101212112222211122112221222111211121121112222121111211121222112122222212111111111111111111111111", "positions_angstrom": [[7.958, 3.794, 7.556], [6.071, 8.342, 9.867], [5.118, 6.359, 5.256], [9.864, 5.05, 6.006], [2.952, 9.683, 9.545], [3.245, 3.234, 9.34], [3.071, 2.623, 13.476], [6.375, 2.502, 11.655], [9.252, 0.925, 7.708], [0.346, 1.408, 5.575], [2.339, 1.461, 14.361], [6.62, 9.999, 7.57], [1.799, 3.466, 8.519], [5.679, 4.941, 7.345], [5.818, 0.955, 5.397], [10.287, 7.694, 12.144], [1.825, 1.175, 6.252], [6.502, 7.08, 10.817], [1.164, 7.209, 6.463], [4.845, 2.131, 5.948], [5.746, 4.946, 5.712], [6.624, 3.71, 9.598], [9.547, 4.884, 14.348], [1.703, 10.051, 6.258], [2.413, 2.201, 10.397], [5.805, 7.88, 12.149], [8.467, 5.459, 13.282], [5.971, 5.557, 11.162], [5.318, 7.782, 7.586], [0.31, 5.913, 7.037], [3.46, 8.271, 5.911], [4.592, 2.754, 14.098], [8.858, 8.914, 8.737], [5.643, 9.071, 8.519], [3.458, 8.959, 10.975], [2.117, 8.838, 8.337], [7.311, 4.863, 5.248], [4.976, 3.59, 5.196], [1.847, 2.175, 7.54], [2.095, 8.552, 6.738], [9.269, 7.452, 9.339], [10.398, 1.376, 12.848], [7.381, 0.655, 9.697], [9.296, 1.217, 6.078], [8.965, 6.836, 12.57], [3.032, 2.262, 11.873], [4.357, 10.012, 8.837], [9.771, 6.56, 8.063], [7.955, 6.802, 10.103], [6.4, 3.652, 8.029], [5.002, 7.804, 5.986], [8.697, 2.614, 5.502], [10.402, 7.567, 10.499], [8.28, 0.032, 5.529], [9.806, 0.308, 10.339], [7.989, 0.552, 12.236], [4.306, 9.309, 13.632], [8.831, 0.061, 9.048], [6.809, 0.976, 11.176], [5.535, 0.067, 11.664], [6.719, 10.214, 5.933], [3.318, 1.574, 5.674], [5.481, 2.404, 7.458], [0.996, 2.944, 9.896], [9.65, 0.291, 11.986], [8.514, 4.124, 6.06], [2.312, 0.609, 9.965], [6.064, 8.851, 5.308], [6.75, 4.07, 11.153], [8.036, 4.378, 12.097], [1.253, 4.799, 7.77], [4.691, 9.19, 12.058], [6.203, 2.424, 21.98], [8.912, 9.268, 19.665], [7.668, 2.422, 23.373], [10.274, 9.426, 18.179], [10.184, 4.186, 20.145], [0.95, 5.925, 21.983], [0.951, 9.429, 21.98], [0.953, 2.428, 21.99], [8.926, 9.438, 21.782], [3.714, 7.678, 23.739], [7.658, 4.187, 20.093], [9.861, 0.694, 20.066], [2.257, 0.683, 19.909], [6.52, 4.17, 23.802], [3.677, 9.439, 21.784], [0.871, 0.779, 18.323], [4.729, 2.641, 18.012], [3.713, 4.176, 23.75], [5.09, 7.673, 22.274], [7.673, 5.921, 23.372], [9.707, 5.346, 17.952], [1.276, 7.677, 23.792], [8.929, 2.425, 21.791], [5.084, 0.675, 22.272], [6.208, 4.052, 18.645], [4.867, 0.733, 19.956], [9.976, 9.266, 12.483], [10.334, 0.678, 22.275], [1.886, 6.0, 17.754], [6.01, 7.49, 18.408], [3.46, 9.47, 19.613], [6.526, 7.672, 23.798], [3.301, 6.032, 19.591], [5.884, 0.675, 18.099], [7.673, 9.426, 23.369], [3.42, 2.479, 19.612], [7.659, 10.041, 18.103], [0.589, 0.468, 16.191], [2.423, 5.925, 23.369], [6.2, 9.424, 21.984], [2.421, 2.426, 23.377], [8.96, 4.176, 23.746], [10.074, 2.435, 18.088], [1.269, 0.674, 23.801], [7.146, 9.423, 14.738], [6.525, 4.128, 16.532], [4.832, 4.101, 20.177], [7.272, 5.818, 18.337], [8.96, 0.674, 23.747], [10.041, 7.602, 20.115], [4.72, 5.819, 18.174], [8.805, 5.897, 19.688], [6.517, 0.675, 23.798], [2.116, 2.37, 17.996], [3.711, 0.678, 23.746], [1.272, 4.178, 23.804], [10.338, 7.677, 22.27], [8.894, 2.58, 19.71], [1.155, 7.922, 17.535], [10.337, 4.174, 22.278], [7.538, 7.795, 19.714], [8.927, 5.927, 21.786], [8.965, 7.678, 23.739], [3.68, 5.922, 21.786], [2.422, 9.429, 23.367], [3.678, 2.43, 21.792], [5.085, 4.171, 22.277], [2.222, 3.979, 13.705], [6.201, 5.92, 21.987], [0.885, 4.159, 18.097], [4.736, 7.624, 20.151], [7.193, 2.156, 18.697], [3.974, 5.98, 14.999], [2.358, 9.797, 17.784], [8.956, 9.668, 16.196], [1.625, 5.91, 14.768], [6.53, 0.932, 14.406], [8.472, 1.256, 15.282], [0.165, 2.226, 14.861], [9.935, 7.571, 16.332], [4.532, 4.082, 15.914], [7.183, 5.926, 14.172], [5.176, 0.635, 16.19], [2.803, 10.206, 15.61], [1.034, 7.111, 12.953], [6.64, 7.458, 16.497], [1.037, 4.035, 16.086], [5.698, 7.516, 14.558], [2.274, 7.819, 19.448], [8.234, 5.803, 16.286], [2.091, 8.118, 15.783], [4.968, 9.29, 18.213], [2.321, 4.252, 19.668]]}, "structure_after_r2SCAN": {"cell_angstrom": [10.5, 10.5, 29.0], "elements": "O O O O Si O Si O O O O O Si O O Si Si Si O Si Si O O O Si O Si O O Si O O O Si O O O O O Si Si O O Si O O O O O Si Si O O O O O O Si Si O Si O O O Si Si O O Si O O Si O Hf Hf O O O O O O O O O O O O Hf O O Hf Hf O O O Hf Hf O O Hf O Hf Hf O Hf Hf Hf Hf O O Hf O Hf O O O O O O O O O O Hf O O O O Hf Hf Hf Hf O O O O Hf O Hf O O Hf O O O O Gd Th Th O Gd O Gd O O Gd O O O Gd O Gd O O O", "tags": "010011110010000101000110111100010010000011101100100010111111000110101101212112222211122112221222111211121121112222121111211121222112122222212111111111111111111111111", "positions_angstrom": [[7.958, 3.794, 7.556], [6.099, 8.355, 9.856], [5.118, 6.359, 5.256], [9.864, 5.05, 6.006], [2.938, 9.682, 9.522], [3.23, 3.226, 9.354], [3.036, 2.484, 13.446], [6.378, 2.472, 11.66], [9.252, 0.925, 7.708], [0.346, 1.408, 5.575], [2.239, 1.38, 14.335], [6.62, 9.999, 7.57], [1.799, 3.466, 8.519], [5.679, 4.941, 7.345], [5.818, 0.955, 5.397], [10.271, 7.676, 12.107], [1.825, 1.175, 6.252], [6.479, 7.046, 10.775], [1.164, 7.209, 6.463], [4.845, 2.131, 5.948], [5.746, 4.946, 5.712], [6.589, 3.648, 9.584], [9.518, 4.812, 14.202], [1.703, 10.051, 6.258], [2.369, 2.168, 10.374], [5.726, 7.829, 12.078], [8.455, 5.412, 13.144], [5.959, 5.516, 11.114], [5.318, 7.782, 7.586], [0.31, 5.913, 7.037], [3.46, 8.271, 5.911], [4.579, 2.499, 14.022], [8.858, 8.914, 8.737], [5.643, 9.071, 8.519], [3.421, 8.945, 10.936], [2.117, 8.838, 8.337], [7.311, 4.863, 5.248], [4.976, 3.59, 5.196], [1.847, 2.175, 7.54], [2.095, 8.552, 6.738], [9.249, 7.445, 9.326], [10.38, 1.379, 12.766], [7.373, 0.653, 9.664], [9.296, 1.217, 6.078], [8.926, 6.84, 12.516], [2.968, 2.149, 11.847], [4.357, 10.012, 8.837], [9.771, 6.56, 8.063], [7.931, 6.774, 10.052], [6.4, 3.652, 8.029], [5.002, 7.804, 5.986], [8.697, 2.614, 5.502], [10.388, 7.569, 10.468], [8.28, 0.032, 5.529], [9.808, 0.288, 10.313], [7.975, 0.482, 12.181], [4.247, 9.287, 13.559], [8.824, 0.054, 9.038], [6.801, 0.956, 11.146], [5.527, 0.031, 11.622], [6.719, 10.214, 5.933], [3.318, 1.574, 5.674], [5.481, 2.404, 7.458], [0.97, 2.936, 9.872], [9.635, 0.263, 11.952], [8.514, 4.124, 6.06], [2.271, 0.599, 9.891], [6.064, 8.851, 5.308], [6.739, 4.03, 11.118], [8.103, 4.356, 11.922], [1.253, 4.799, 7.77], [4.66, 9.161, 12.001], [6.052, 2.157, 21.748], [8.781, 9.009, 19.463], [7.517, 2.155, 23.141], [10.162, 9.168, 18.012], [10.057, 3.907, 19.929], [0.799, 5.658, 21.751], [0.799, 9.162, 21.748], [0.802, 2.161, 21.758], [8.775, 9.171, 21.55], [3.563, 7.411, 23.507], [7.543, 3.906, 19.865], [9.737, 0.444, 19.849], [2.136, 0.444, 19.725], [6.369, 3.903, 23.57], [3.526, 9.172, 21.552], [0.744, 0.531, 18.156], [4.605, 2.363, 17.831], [3.561, 3.909, 23.518], [4.939, 7.406, 22.041], [7.522, 5.654, 23.14], [9.585, 5.112, 17.79], [1.124, 7.41, 23.56], [8.777, 2.158, 21.559], [4.933, 0.408, 22.04], [6.09, 3.768, 18.441], [4.746, 0.465, 19.766], [9.979, 9.247, 12.471], [10.183, 0.411, 22.043], [1.766, 5.773, 17.597], [5.892, 7.226, 18.228], [3.341, 9.23, 19.42], [6.374, 7.406, 23.566], [3.181, 5.784, 19.372], [5.765, 0.409, 17.938], [7.522, 9.159, 23.137], [3.288, 2.232, 19.405], [7.534, 9.798, 17.956], [0.482, 0.18, 16.052], [2.271, 5.658, 23.137], [6.049, 9.157, 21.751], [2.27, 2.159, 23.145], [8.809, 3.91, 23.514], [9.951, 2.193, 17.853], [1.118, 0.408, 23.569], [7.06, 9.252, 14.544], [6.398, 3.897, 16.339], [4.708, 3.847, 19.958], [7.109, 5.552, 18.173], [8.808, 0.407, 23.515], [9.903, 7.333, 19.9], [4.585, 5.56, 17.942], [8.651, 5.646, 19.489], [6.366, 0.408, 23.566], [1.974, 2.124, 17.813], [3.56, 0.411, 23.514], [1.121, 3.912, 23.572], [10.186, 7.411, 22.038], [8.771, 2.32, 19.483], [1.068, 7.722, 17.4], [10.185, 3.907, 22.046], [7.421, 7.534, 19.506], [8.776, 5.66, 21.554], [8.814, 7.412, 23.507], [3.529, 5.656, 21.554], [2.27, 9.162, 23.135], [3.526, 2.163, 21.559], [4.934, 3.904, 22.045], [2.402, 3.938, 13.704], [6.05, 5.654, 21.755], [0.762, 3.934, 17.94], [4.618, 7.341, 19.935], [7.076, 1.895, 18.474], [3.918, 5.929, 14.918], [2.239, 9.576, 17.65], [8.824, 9.387, 15.998], [1.512, 5.794, 14.69], [6.409, 0.781, 14.308], [8.366, 1.062, 15.209], [-0.003, 2.023, 14.886], [9.948, 7.298, 16.124], [4.344, 3.981, 15.775], [7.109, 5.784, 13.98], [5.055, 0.347, 16.056], [2.767, 10.03, 15.481], [1.014, 7.05, 12.877], [6.658, 7.299, 16.369], [0.916, 3.866, 15.942], [5.602, 7.368, 14.454], [2.168, 7.582, 19.277], [8.141, 5.572, 16.118], [2.056, 7.907, 15.684], [4.848, 9.024, 18.029], [2.213, 4.005, 19.46]]}, "run_times": ["melt and quench of 2 cells with the learned potential PET-MAD, 64 runs (165 atoms): 2,091 to 6,829 s each on 4 vCPUs (AMD EPYC, Intel Xeon).", "r²SCAN relaxation in VASP, 128 runs (165 atoms): 1,042 to 4,880 s each on 16 vCPUs (AMD EPYC, Intel Xeon).", "HSE06 single point in VASP, 4 runs (165 atoms): 1,781 to 2,546 s each on 16 vCPUs (AMD EPYC)."]}